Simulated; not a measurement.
{"formula": "Sc5Ir4Sn", "space_group": "P4/mmm", "property": "Mössbauer parameters", "of": {"nucleus": "193Ir"}, "method": {"name": "r²SCAN", "program": "dft", "known_error": "These runs use's own PAW data, which differ from the ground state's."}, "notes": ["Spin–orbit coupling is left out, which can move the gradients at and beside Ir and Sn. In our tests it moved some heavy elements' by next to nothing, and Bi's in Bi₂Se₃ by over half."], "values": {"sites": {"Ir1": {"isomer_shift_mm_per_s": 1.23, "quadrupole_splitting_mm_per_s": 1.81, "Vzz_1e21_V_per_m2": 11.8, "asymmetry": 0, "Vzz_axis": "along c"}, "Ir2": {"isomer_shift_mm_per_s": 1.32, "quadrupole_splitting_mm_per_s": 1.29, "Vzz_1e21_V_per_m2": 8.35, "asymmetry": 0, "Vzz_axis": "along c"}}, "mean_isomer_shift_mm_per_s": 1.28}, "structure": {"cell": {"a": 3.151, "c": 18.039}, "sites": [["Sc", "1a", 0, 0, 0], ["Sc", "2g", 0, 0, 0.1836], ["Sc", "2g", 0, 0, 0.3687], ["Ir", "2h", 0.5, 0.5, 0.0921], ["Ir", "2h", 0.5, 0.5, 0.2785], ["Sn", "1d", 0.5, 0.5, 0.5]], "relaxed_in": "r²SCAN", "starting_structure": "a calculated one from the Alexandria database"}, "ground_state": {"method": "r²SCAN", "program": "dft", "energy_above_hull_meV_per_atom": 17, "magnetic_order": "none"}, "notes_on_the_results": {"notes": ["The parameters are for atoms at rest. Velocities are for the γ ray of 73 keV. The splitting has the sign of eQVzz, for the ground level's tabulated quadrupole moment Q of +751 mb (Stone, IAEA, INDC(NDS)-0833, 2021). A site's number counts its element's sites in the structure's order.", "By Löwdin's projections in the DFT code, Ir1's d orbitals hold 8.13 electrons, and dxy + dx²−y² − (dxz + dyz)/2 − dz² is −0.06, with z along the axis of Vzz; Ir2's d orbitals hold 8.11 electrons, and dxy + dx²−y² − (dxz + dyz)/2 − dz² is −0.12, with z along the axis of Vzz. These counts move charge from anions to cations, so they compare only between sites with like neighbours, and to about 0.03 electron. A positive imbalance makes Vzz more positive, but uneven p orbitals, which aren't counted, often outweigh it.", "The isomer shift is against Ir metal, from the density at the nucleus by a straight line that is fitted to the measured shifts of 7 sites. So few sites make the known error itself unsure, and five of them are complex ions, which we calculated in salts of our own choice."]}, "run_times": {"this_property": ["r²SCAN single point with electric field gradients (10 atoms, 2,166 k-points): 1.8 min on 4 vCPUs (Intel Xeon).", "r²SCAN single point with electric field gradients on a coarser k-mesh as a check (10 atoms, 1,024 k-points): 57 s on 4 vCPUs (Intel Xeon).", "r²SCAN single point (10 atoms, 484 k-points): 25 s on 4 vCPUs (AMD EPYC).", "Together these used 13 vCPU-minutes."]}}